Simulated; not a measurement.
{"formula": "In11Sb3O24", "space_group": "P1", "property": "orbital make-up of the electronic states", "method": {"name": "r²SCAN, with Löwdin's projections of the states", "program": "our DFT code", "known_error": "In our tests on 61 crystals, our DFT code and VASP agreed within 0.05 eV on a centre and 1 point on a share nine times in ten, but another choice of orbitals often changes a share by 10 to 60% of itself, and typically moves a centre by 0.1 eV, or by 0.3 for an early metal's d and 0.7 for a metal's p."}, "notes": ["Our DFT code projects the states on free atoms' orbitals, made orthogonal by Löwdin's method, and our own script averages over energy, so counts and shares are approximate.", "A shell's centre is the mean energy of the middle 80% of its filled states, over all its element's atoms, and its marks are the means around their 10% and 90% points. Its count includes its share of the bonds, so a formally empty shell has one too.", "What a shell has below the lowest energy that is counted, as in the 2s bands of N, O and F, is left out, so its count can be short.", "Energies are from the valence-band top, and states are counted down to −12 eV, or −17 for In 5s and Sb 5s. A shell may have gaps between its marks, so its centre is a mean and needn't be a level. Weight in a distant band can pull a mark far out, and the centre too.", "The shares of the highest filled and the lowest empty state are means over any states that are degenerate with them. Those within 0.3 eV can differ, since a flatter band nearby can outweigh that state.", "The rest of the states lies in shells that aren't named, such as most elements' outer s, or in no orbital, as between the atoms.", "These states are calculated without spin–orbit coupling, which would split In 5p and Sb 5p.", "The remaining notes are on the crystal's structure and ground state.", "The gap of an oxide of Zn, Cd, In or tetravalent Sn in r²SCAN is often half the real one."], "structure": {"cell": {"a": 8.06, "b": 8.094, "c": 8.145, "alpha": 71.08, "beta": 72.17, "gamma": 72.23}, "sites": [["In", "1a", 0, 0, 0], ["In", "1a", 0.0181, 0.7977, 0.6722], ["In", "1a", 0.124, 0.6044, 0.3216], ["In", "1a", 0.1923, 0.3306, 0.9696], ["In", "1a", 0.2972, 0.1337, 0.6087], ["In", "1a", 0.333, 0.9276, 0.2862], ["In", "1a", 0.4827, 0.5056, 0.5021], ["In", "1a", 0.5174, 0.2956, 0.186], ["In", "1a", 0.6998, 0.8227, 0.4557], ["In", "1a", 0.8022, 0.633, 0.113], ["In", "1a", 0.8324, 0.4356, 0.7851], ["Sb", "1a", 0.4126, 0.7153, 0.8964], ["Sb", "1a", 0.618, 0.113, 0.8304], ["Sb", "1a", 0.9098, 0.2097, 0.3926], ["O", "1a", 0.0462, 0.1349, 0.1684], ["O", "1a", 0.0851, 0.2269, 0.8077], ["O", "1a", 0.1276, 0.0773, 0.4814], ["O", "1a", 0.1957, 0.8563, 0.8022], ["O", "1a", 0.2359, 0.7103, 0.4794], ["O", "1a", 0.2785, 0.7996, 0.1136], ["O", "1a", 0.3264, 0.386, 0.4064], ["O", "1a", 0.3266, 0.4899, 0.0282], ["O", "1a", 0.4225, 0.2988, 0.7299], ["O", "1a", 0.4245, 0.1208, 0.0554], ["O", "1a", 0.4891, 0.042, 0.3898], ["O", "1a", 0.5003, 0.9521, 0.7739], ["O", "1a", 0.5411, 0.6392, 0.6736], ["O", "1a", 0.584, 0.7185, 0.3069], ["O", "1a", 0.6325, 0.5813, 0.9816], ["O", "1a", 0.6896, 0.3485, 0.3101], ["O", "1a", 0.7239, 0.2142, 0.9717], ["O", "1a", 0.7747, 0.2728, 0.6312], ["O", "1a", 0.8141, 0.9077, 0.885], ["O", "1a", 0.828, 0.9869, 0.5123], ["O", "1a", 0.9104, 0.7979, 0.2076], ["O", "1a", 0.9124, 0.6283, 0.5628], ["O", "1a", 0.9923, 0.554, 0.8901], ["O", "1a", 0.9922, 0.4334, 0.2727]], "relaxed_in": "r²SCAN", "starting_structure": "a calculated one from the Materials Project"}, "values": {"filled_shells": {"In 5s": {"electrons_per_atom": 0.5, "centre_eV": -4.63, "lower_mark_eV": -5.8, "upper_mark_eV": -2.8}, "In 5p": {"electrons_per_atom": 0.7, "centre_eV": -2.91, "lower_mark_eV": -4.7, "upper_mark_eV": -1.3}, "Sb 5s": {"electrons_per_atom": 0.7, "centre_eV": -7.84, "lower_mark_eV": -9.0, "upper_mark_eV": -6.0}, "Sb 5p": {"electrons_per_atom": 1.1, "centre_eV": -4.35, "lower_mark_eV": -5.5, "upper_mark_eV": -2.3}, "O 2p": {"electrons_per_atom": 5.0, "centre_eV": -2.11, "lower_mark_eV": -4.9, "upper_mark_eV": -0.3}}, "shares_within_0.3_eV_of_the_valence_band_top_percent": {"O 2p": 96, "the rest": 3}, "shares_within_0.3_eV_of_the_conduction_band_bottom_percent": {"In 5s": 44, "Sb 5s": 15, "O 2p": 12, "In 5p": 3, "the rest": 27}, "shares_of_the_highest_filled_state_percent": {"O 2p": 96, "the rest": 3}, "shares_of_the_lowest_empty_state_percent": {"In 5s": 50, "Sb 5s": 15, "O 2p": 6, "the rest": 28}}, "ground_state": {"method": "r²SCAN", "program": "our DFT code", "energy_above_hull_meV_per_atom": 18, "magnetic_order": "none"}, "run_times": {"this_property": ["Our DFT code, r²SCAN single point with density of states (38 atoms, 4×4×4 k-mesh, 8×8×8 k-mesh for the density of states): 8.1 min on 16 vCPUs (AMD EPYC)."]}}